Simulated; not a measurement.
{"formula": "Sc3ZnGa3", "space_group": "C2/m", "property": "electric field gradients and quadrupole couplings", "method": {"name": "r²SCAN", "program": "dft", "known_error": "In our tests on 74 crystals, none a known magnet or with a U, 83 quadrupole couplings lay typically 10% from the measured ones, but small ones can be far off, and in four salts with nearly degenerate d orbitals Fe's Mössbauer splittings were mostly 1.6 to 3 times too large."}, "notes": ["The gradients are for atoms at rest. Vzz is the tensor's principal value of largest size. A coupling is the size of eQVzz/h, for the isotope's tabulated quadrupole moment Q (Stone, IAEA, INDC(NDS)-0833, 2021). A site's number counts its element's sites in the structure's order.", "The gradients are those of the magnetic state, whose order, uneven filling of the orbitals or slight distortion can give a site a gradient or an asymmetry that the structure's symmetry forbids. Where it makes a site's atoms differ, the largest is given. An NQR line leaves out the hyperfine field of that order, which would split it."], "caution": "Some of these results are doubtful; see the notes after them.", "values": {"sites": {"Sc1": {"Vzz_1e21_V_per_m2": 2.17, "asymmetry": 0.39, "isotope": "45Sc", "quadrupole_coupling_size_MHz": 11.5, "highest_NQR_line_MHz": 2.43}, "Sc2": {"Vzz_1e21_V_per_m2": 1.03, "asymmetry": 0.31, "isotope": "45Sc", "quadrupole_coupling_size_MHz": 5.51, "highest_NQR_line_MHz": 1.17}, "Sc3": {"Vzz_1e21_V_per_m2": 1.54, "asymmetry": 0.78, "isotope": "45Sc", "quadrupole_coupling_size_MHz": 8.17, "highest_NQR_line_MHz": 1.64}, "Zn": {"Vzz_1e21_V_per_m2": 3.75, "asymmetry": 0.4, "isotope": "67Zn", "quadrupole_coupling_size_MHz": 11.1, "highest_NQR_line_MHz": 3.22}, "Ga1": {"Vzz_1e21_V_per_m2": 4.98, "asymmetry": 0.27, "Vzz_axis": "at 71° to its shortest bond (to Zn)", "isotope": "69Ga", "quadrupole_coupling_size_MHz": 20.6, "highest_NQR_line_MHz": 10.4}, "Ga2": {"Vzz_1e21_V_per_m2": -3.27, "asymmetry": 0.92, "Vzz_axis": "along b", "isotope": "69Ga", "quadrupole_coupling_size_MHz": 13.5, "highest_NQR_line_MHz": 7.66}, "Ga3": {"Vzz_1e21_V_per_m2": -3.64, "asymmetry": 0.97, "Vzz_axis": "along b", "isotope": "69Ga", "quadrupole_coupling_size_MHz": 15.0, "highest_NQR_line_MHz": 8.62}}}, "structure": {"cell": {"a": 10.138, "b": 4.14, "c": 13.315, "beta": 109.53}, "sites": [["Sc", "4i", 0.0317, 0, 0.3791], ["Sc", "4i", 0.1012, 0, 0.9216], ["Sc", "4i", 0.2357, 0, 0.2206], ["Zn", "4i", 0.2589, 0, 0.6076], ["Ga", "4i", 0.3715, 0, 0.4506], ["Ga", "4i", 0.3842, 0, 0.9258], ["Ga", "4i", 0.4755, 0, 0.7689]], "relaxed_in": "r²SCAN", "starting_structure": "a calculated one from the Alexandria database"}, "ground_state": {"method": "r²SCAN", "program": "dft", "energy_above_hull_meV_per_atom": 25, "magnetic_order": "ferromagnetic"}, "notes_on_the_results": {"notes": ["By Löwdin's projections, Ga1's p orbital along the axis of Vzz holds 0.93 electrons, and the two across it 1.05 each on average; Ga2's p orbital along the axis of Vzz holds 1.01 electrons, and the two across it 0.87 each on average; Ga3's p orbital along the axis of Vzz holds 1.04 electrons, and the two across it 0.93 each on average. These counts move charge from anions to cations, so they compare only between sites with like neighbours, and to about 0.03 electron. In our tests an imbalance of under 0.2 electron followed the gradient poorly.", "At Sc1, Sc2, Sc3 and Zn, a coarser mesh of k-points may change the gradient by up to a quarter, or by 0.04 × 10²¹ V/m² where it is small.", "Where the asymmetry is near 1, Vzz's sign and axis say little.", "The remaining notes are on the crystal's structure and ground state.", "DFT often gives a metal weak moments that the real one lacks, so this one's may not be real."]}, "run_times": {"this_property": ["r²SCAN single point with electric field gradients, 2 runs (14 atoms, spin-polarised): 63 s (800 k-points) and 81 s (400 k-points) on 16 vCPUs (AMD EPYC).", "r²SCAN single point (14 atoms, 400 k-points, spin-polarised): 93 s on 16 vCPUs (AMD EPYC).", "Together these used 63 vCPU-minutes."]}}